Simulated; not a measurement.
{"formula": "La2Ni2GeSi", "space_group": "P4mm", "property": "optical response and colour of a metal", "method": {"name": "r²SCAN", "program": "dft", "known_error": "In our tests on 21 metals, its reflectance near 633 nm missed the measured one by 4 percentage points in the median, but by 19 to 28 in copper, TiN and AuAl₂, and in an earlier test by 38 in VN."}, "notes": ["The spectrum is that of independent particles, without local fields or spin–orbit coupling. The free electrons' damping isn't calculated, but taken as 0.1 eV. The transitions between bands are smeared by 0.1 eV, and their lifetimes, which would smooth peaks and dips, are left out.", "A reflectance is a flat surface's at normal incidence, and the colour is that of its mirror reflection in daylight. They and ε are means over polarisations. The film is free-standing and has that mean ε, and the sunlight is AM1.5G. The sphere is far smaller than the wavelength, and a value for a range is a mean over photon energy. The dip is the lowest clear local minimum from 390 to 750 nm, and its place is only rough.", "r²SCAN misplaces the f levels of La, so the transitions from or to them are unreliable.", "The lowest plasmon is taken as the first energy at which ε₁ rises through zero with an ε₂ under 2, or under 5 if that zero is sharp. The strongest peak of energy loss can lie far higher. Over 8 eV ε₁ often grazes zero, so the plasmon can be many eV wide, and another zero could have counted. Its energy hasn't been tested against measurement."], "structure": {"cell": {"a": 4.212, "c": 6.96}, "sites": [["La", "1a", 0, 0, 0], ["La", "1b", 0.5, 0.5, 0.3879], ["Ni", "2c", 0.5, 0, 0.7004], ["Ge", "1a", 0, 0, 0.5172], ["Si", "1b", 0.5, 0.5, 0.8599]], "relaxed_in": "r²SCAN", "starting_structure": "a calculated one from the Open Quantum Materials Database"}, "values": {"unscreened_plasma_energy_of_free_electrons_eV": 3.0, "least_unscreened_plasma_energy_over_polarisations_eV": 2.57, "polarisation_of_plasmon_and_onset": "across c", "lowest_plasmon_eV": 14.19, "interband_onset_eV": null, "reflectance_percent": {"450 nm": 43, "550 nm": 48, "633 nm": 50, "650 nm": 52}, "permittivity_at_633_nm": {"ε1": 0.81, "ε2": 17}, "dip_in_reflectance": {"wavelength_nm": 490, "reflectance_percent": 40}, "interband_ε2": {"0.5 eV": 29, "0.75 eV": 25, "1 eV": 27, "1.25 eV": 23, "1.5 eV": 18, "2 eV": 16, "3 eV": 12, "5 eV": 10}, "colour_CIELAB": {"L*": 74, "a*": 1, "b*": 5, "C*": 5}, "sunlight_absorbed_by_an_opaque_piece_percent": 50, "daylight_through_a_10_nm_film_percent": 30, "width_of_hyperbolic_range_eV": 0.0, "absorption_of_a_small_sphere_in_water_um2_per_um3": {"400 to 700 nm": 16, "700 to 1350 nm": 5.6}, "mean_interband_ε2_from_800_to_2500_nm": 24}, "ground_state": {"method": "r²SCAN", "program": "dft", "energy_above_hull_meV_per_atom": 63, "magnetic_order": "none"}, "notes_on_the_results": {"notes": ["The free electrons' plasma energy is 3.00 eV (3.2 across c and 2.6 along c). The plasmon is given for light polarised across c, where the crystal conducts best. That polarisation's ε₁ first rises through zero at 0.65 eV, but with an ε₂ of 36 that is too damped to count as a plasmon. The lowest zero that is sharp, or has little loss, is the plasmon at 14.19 eV.", "Up to 8 eV, the mean ε₂ of the transitions between bands has a local peak of 12 at 4.3 eV. For light polarised across c, the ε₂ of the transitions between bands is already over 1 at 0.3 eV, the lowest energy that is looked at, so no onset is given. A clear window, in which it stays under 1 just above the plasmon, is looked for only where the plasmon lies under 5 eV.", "At 633 nm, depending on the polarisation, it reflects 52% across c and 46% along c, a contrast of 6 points.", "Between 0.5 and 5 eV, a small sphere of it in water absorbs with its most prominent peak at 3.50 eV, where its cross-section for each volume is 36 μm² per μm³ and ε is 0.95 + 7.9i for the polarisation that absorbs most. By 5 eV that cross-section has risen further, to 49. The sphere's plasmon needs ε₁ near −3.5 and a small ε₂.", "From 2.20 eV to 2.44 eV, ε₁ is negative for one polarisation and positive for another, and that is the widest of several such stretches. But to count as hyperbolic it has to be larger in size than ε₂ in both, and no such range is 0.05 eV wide. Within that stretch it comes nearest at 2.32 eV, where ε is −1.8 + 14i across c and 4.1 + 12i along c."]}, "run_times": {"this_property": ["r²SCAN single point with independent-particle optics (6 atoms, 500 k-points, 109 bands, k·p interpolation between the k-points): 94 s on 4 vCPUs (Intel Xeon)."]}}